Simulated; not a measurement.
{"formula": "ScPd8Cu2", "space_group": "C2/m", "property": "optical response and colour of a metal", "method": {"name": "r²SCAN", "program": "dft", "known_error": "In our tests on 21 metals, its reflectance near 633 nm missed the measured one by 4 percentage points in the median, but by 19 to 28 in copper, TiN and AuAl₂, and in an earlier test by 38 in VN."}, "notes": ["The spectrum is that of independent particles, without local fields or spin–orbit coupling. The free electrons' damping isn't calculated, but taken as 0.1 eV. The transitions between bands are smeared by 0.1 eV, and their lifetimes, which would smooth peaks and dips, are left out.", "A reflectance is a flat surface's at normal incidence, and the colour is that of its mirror reflection in daylight. They and ε are means over polarisations. The film is free-standing and has that mean ε, and the sunlight is AM1.5G. The sphere is far smaller than the wavelength, and a value for a range is a mean over photon energy.", "The lowest plasmon is taken as the first energy at which ε₁ rises through zero with an ε₂ under 2, or under 5 if that zero is sharp. The strongest peak of energy loss can lie far higher. Over 8 eV ε₁ often grazes zero, so the plasmon can be many eV wide, and another zero could have counted. Its energy hasn't been tested against measurement."], "structure": {"cell": {"a": 13.814, "b": 3.945, "c": 6.193, "beta": 107.04}, "sites": [["Sc", "2a", 0, 0, 0], ["Pd", "4i", 0.0974, 0, 0.4622], ["Pd", "4i", 0.1828, 0, 0.9176], ["Pd", "4i", 0.358, 0, 0.8016], ["Pd", "4i", 0.4526, 0, 0.2713], ["Cu", "4i", 0.2727, 0, 0.3612]], "relaxed_in": "r²SCAN", "starting_structure": "a calculated one from the Alexandria database"}, "values": {"unscreened_plasma_energy_of_free_electrons_eV": 3.72, "least_unscreened_plasma_energy_over_polarisations_eV": 3.13, "polarisation_of_plasmon_and_onset": "in the direction in which the crystal conducts best", "lowest_plasmon_eV": 8.3, "interband_onset_eV": null, "reflectance_percent": {"450 nm": 58, "550 nm": 62, "633 nm": 64, "650 nm": 64}, "permittivity_at_633_nm": {"ε1": -7.9, "ε2": 25}, "interband_ε2": {"0.5 eV": 67, "0.75 eV": 55, "1 eV": 44, "1.25 eV": 42, "1.5 eV": 35, "2 eV": 24, "3 eV": 13, "5 eV": 6.2}, "plasmonic_quality_−ε1/ε2_at_633_nm": 0.32, "colour_CIELAB": {"L*": 83, "a*": 0, "b*": 4, "C*": 4}, "sunlight_absorbed_by_an_opaque_piece_percent": 36, "daylight_through_a_10_nm_film_percent": 21, "width_of_hyperbolic_range_eV": 0.0, "absorption_of_a_small_sphere_in_water_um2_per_um3": {"400 to 700 nm": 15, "700 to 1350 nm": 3.9}, "mean_interband_ε2_from_800_to_2500_nm": 47}, "ground_state": {"method": "r²SCAN", "program": "dft", "energy_above_hull_meV_per_atom": 24, "magnetic_order": "none"}, "notes_on_the_results": {"notes": ["The free electrons' plasma energy is 3.72 eV (4.1 at 48° from c, 3.9 along b and 3.1 at 31° from a). The plasmon is given for light polarised in the direction in which the crystal conducts best. With the transitions between bands, the lowest plasmon lies at 8.30 eV, where that polarisation's ε₁ rises through zero and ε₂, with the free electrons' part, is 1.7.", "For light polarised in the direction in which the crystal conducts best, the ε₂ of the transitions between bands is already over 1 at 0.3 eV, the lowest energy that is looked at, so no onset is given. A clear window, in which it stays under 1 just above the plasmon, is looked for only where the plasmon lies under 5 eV.", "At 633 nm, depending on the polarisation, the reflectance runs from 62 to 66%, a contrast of 4 points.", "The absorption of a small sphere of it in water has no strong, clear peak between 0.5 and 5 eV, but rises to 86 μm² per μm³ by 5 eV. The sphere's plasmon needs ε₁ near −3.5 and a small ε₂.", "From 0.94 eV to 1.21 eV, ε₁ is negative for one polarisation and positive for another. But to count as hyperbolic it has to be larger in size than ε₂ in both, and no such range is 0.05 eV wide. Within that stretch it comes nearest at 1.12 eV, where ε is −10 + 37i nearly perpendicular to the bc plane and 2.7 + 44i at 8° from c."]}, "run_times": {"this_property": ["r²SCAN single point with independent-particle optics (11 atoms, 432 k-points, 193 bands, k·p interpolation between the k-points): 1.8 min on 16 vCPUs (AMD EPYC)."]}}